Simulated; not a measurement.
{"formula": "Rh", "space_group": "Fm-3m", "property": "sound speeds, the Debye temperature, and rough estimates of the thermal conductivity", "method": {"name": "Christoffel's equation for sound, starting from the crystal as relaxed in LDA", "program": "dft", "run_in": "LDA", "by_quantity": ["Debye temperature, longitudinal speed of sound, transverse speed of sound: LDA, from the elastic constants"], "in_general": "The elastic constants, from strained cells in the ground state's own method, give the speeds and the Debye temperature. Cahill's model gives the conductivity of a glass, and Slack's formula a rough one for the crystal, with no scattering calculated and the anharmonicity guessed from Poisson's ratio. In our test on 51 measured crystals, with r²SCAN's elastic constants, Slack's was typically off by a factor of 2.6, either way. The ground state's own program gives the stresses. Our own scripts fit the elastic constants to them, and apply the published formulas."}, "structure": {"cell": {"a": 3.754}, "sites": [["Rh", "4a", 0, 0, 0]], "relaxed_in": "LDA", "starting_structure": "a measured one from the Crystallography Open Database"}, "values": {"longitudinal_sound_speed_of_a_polycrystal_in_km/s": 6.59, "shear_sound_speed_of_a_polycrystal_in_km/s": 3.75, "Debye_mean_of_the_sound_speeds_in_km/s": 4.14, "highest_sound_speed_in_any_direction_in_km/s": 6.89, "lowest_sound_speed_in_any_direction_in_km/s": 3.24, "acoustic_impedance_of_a_polycrystal_in_MRayl": 85.2, "Debye_temperature_from_the_elastic_constants_in_K": 522, "least_lattice_thermal_conductivity_at_300_K_by_Cahill's_model_in_W/(m_K)": 1.16, "lattice_thermal_conductivity_at_300_K_by_Slack's_formula_in_W/(m_K)": null}, "notes_on_the_results": {"notes": ["Sound, from the elastic constants by the DFT code's LDA: in a polycrystal 6.59 km/s lengthwise and 3.75 in shear, from a bulk modulus of 319 GPa, a shear modulus of 181 GPa and a density of 12.92 g/cm³. Its acoustic impedance is 85.2 MRayl.", "The three waves' speeds in km/s are 6.22, 4.13 and 4.13 along a. Over all directions they range from 3.24 to 6.89.", "Debye temperature: 522 K, from a mean speed of 4.14 km/s, which is over the single crystal's directions and weights the slowest waves most.", "Cahill's model gives 1.16 W/(m K) at 300 K for the conductivity that its lattice would have as a glass, which is roughly the least that it could have.", "In LDA it is a metal, whose electrons carry and scatter heat, so Slack's estimate is left out."]}, "run_times": {"this_calculation": ["LDA relaxation in a fixed cell for the elastic constants, 2 runs (1 atom, 31×31×31 k-mesh, 1 step): 7 to 9 s each on 4 vCPUs (AMD EPYC)."]}}